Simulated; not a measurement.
{"formula": "NiPd2", "space_group": "C2/m", "property": "magnetocrystalline anisotropy and orbital moments", "method": {"name": "r²SCAN with spin–orbit coupling, in the projected form, by second variation, summed by tetrahedra", "program": "dft", "known_error": "On 20 ferromagnetic metals in our tests, given their measured structures and orders, it had the measured easy direction for 16 and the anisotropy constant within a factor of two for 10, but another order can reverse its sign. r²SCAN has no unique form for spins that can tilt. On 60 random magnets with small cells, in the DFT code but with smearing, older PAW data and coarser k-meshes, the spin–orbit part in its multicollinear form, which we trust less, differed from the projected form's by a median of 21%, and had the other sign for 6. In the projected form, second variation came within 10% of self-consistent runs for 56 of the 58 of those that had both."}, "notes": ["The anisotropy field is 2K/M, the magnetic hardness is √(K/μ₀M²), and the bound on the energy product is for a coercivity as large as that field.", "The anisotropy is for 0 K, and includes the dipolar energy. We haven't tested the orbital moments against measurements.", "An element's sites are numbered as they come in the structure.", "The remaining notes are on the crystal's structure and ground state.", "r²SCAN can give a metal moments that are too large, or that the real one lacks, and can choose the wrong order."], "caution": "The crystal's structure or ground state is in some doubt; see the notes after the results.", "values": {"anisotropy_constant_MJ_per_m3": 0.45, "anisotropy_energy_meV_per_magnetic_atom": 0.12, "easy_axis": "[0.34 0 1]", "hard_axis": "[1 0 −0.53]", "direction_is_clear_of_the_k_point_error": true, "anisotropy_field_T": 2.5, "magnetic_hardness_parameter": 1.65, "bound_on_the_energy_product_kJ_per_m3": 42, "spin_magnetisation_T": 0.46, "orbital_moments_μB": {"spins along [0.34 0 1]": {"Ni": 0.068, "Pd1": 0.023, "Pd2": 0.025}, "spins along b": {"Ni": 0.065, "Pd1": 0.03, "Pd2": 0.026}}}, "structure": {"cell": {"a": 10.222, "b": 2.722, "c": 6.225, "beta": 106.81}, "sites": [["Ni", "4i", 0.1442, 0, 0.028], ["Pd", "4i", 0.195, 0, 0.6495], ["Pd", "4i", 0.4753, 0, 0.7199]], "relaxed_in": "r²SCAN", "starting_structure": "a calculated one from the Alexandria database"}, "ground_state": {"method": "r²SCAN", "program": "dft", "energy_above_hull_meV_per_atom": 30, "magnetic_order": "ferromagnetic"}, "notes_on_the_results": {"notes": ["Spin–orbit coupling is added to the collinear state by second variation. In r²SCAN the spin moments within atomic spheres are Ni 1.17, Pd1 0.28, Pd2 0.26 μB.", "The easiest direction is [0.34 0 1]. Spins along b cost 0.117 meV per magnetic atom more, and along [1 0 −0.53], the hardest, 0.323. The barrier between the first two is K = 0.45 MJ/m³, to within about 0.05 from the k-points and how they are summed.", "In meV per magnetic atom, the energy along b less that along [0.34 0 1] is made of +0.133 from spin–orbit coupling in second variation with smearing, −0.007 from removing the smearing and −0.008 from the dipolar fields between the atoms (without a sample's shape). Half the change in each element's spin–orbit energy is Ni +0.124, Pd +0.011. That splits what two elements cause together equally between them, and would add up to the first part if second order were exact.", "Orbital moments are means over a site's atoms, projected on orthogonalised (Löwdin) atomic orbitals, in second variation, and positive where parallel to the atom's spin.", "The dipolar part is summed over the spin density of the run without spin–orbit coupling. It leaves out each atom's field on itself, taking an atom to be all the points that lie nearest to it.", "In its projected form, r²SCAN sees the spin density only along the direction that is being tested, so a tilt of the spins away from that direction has no exchange field.", "The finest k-mesh has 3,840 points. The directions' energies are summed on it by tetrahedra, which have no smearing but converge more slowly with the k-mesh. The density, the spin and orbital moments and the elements' shares have a Gaussian smearing of 0.1 eV. The PAW data and the cutoff, of 528 eV, are the defaults of the DFT code.", "The remaining notes are on the crystal's structure and ground state.", "Another structure of this formula, one from Alexandria in space group I4/mmm, lies 26 meV per atom below the crystal."]}, "run_times": {"this_property": ["r²SCAN single point (6 atoms, 480 k-points, spin-polarised): 33 s on 4 vCPUs (Intel Xeon).", "NumPy and SciPy, dipolar sum over the spin density: 2 s on 4 vCPUs (Intel Xeon).", "r²SCAN single point with force-theorem magnetic anisotropy, continued from the converged state (6 atoms, 480 k-points, 3,840-point k-mesh for the non-self-consistent bands, spin-polarised): 4.3 min on 4 vCPUs (Intel Xeon).", "Together these used 20 vCPU-minutes."]}}